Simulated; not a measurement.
{"formula": "SiO2", "space_group": "P4_12_12", "property": "band gap", "method": {"name": "HSE06, without phonons or spin–orbit coupling, but for the values that name the coupling", "program": "dft"}, "notes": ["The remaining notes are on the crystal's structure and ground state.", "A real form can lie above another if it is made at high pressure or temperature. DFT can also misrank two forms, as r²SCAN puts rutile above anatase, and hcp Co above bcc."], "caution": "The crystal's structure or ground state is in some doubt; see the notes after the results.", "values": {"band_gap_eV": 7.51, "gap_type": "direct", "valence_top_at": "Γ", "conduction_bottom_at": "Γ", "least_direct_gap_eV": 7.51, "band_gap_with_spin_orbit_eV": 7.51}, "measured": ["Measured on SiO2 (phase not stated): band gap 9.0 eV (300 K).", "Measured on SiO2 (phase not stated): band gap 9.0 eV (indirect).", "Measured on SiO2 (phase not stated): band gap 8.95 eV.", "Measured on SiO2 (P42/mnm): optical gap 8.75 eV (single crystal, 290 K, optical absorption threshold)."], "structure": {"cell": {"a": 4.983, "c": 6.921}, "sites": [["Si", "4a", 0.1979, 0.1979, 0], ["O", "8b", 0.1085, 0.7617, 0.4311]], "relaxed_in": "r²SCAN", "starting_structure": "a calculated one from the Open Quantum Materials Database"}, "ground_state": {"method": "r²SCAN", "program": "dft", "energy_above_hull_meV_per_atom": 7, "band_gap_eV": 6.34, "magnetic_order": "none"}, "notes_on_the_results": {"notes": ["Spin–orbit coupling doesn't change the gap in r²SCAN on this structure, and so is taken not to change HSE06's.", "The remaining notes are on the crystal's structure and ground state.", "The crystal's relaxation began in space group P2_12_12_1 with 24 atoms in the primitive cell, and ended within 0.03 Å of the higher symmetry of space group P4_12_12.", "The crystal lies 7 meV per atom above another structure of this formula, a measured one (COD 9005017) in space group P3_221."], "on_the_method": {"known_error": "In our tests on 19 crystals other than halides to which it gave over 6 eV, HSE06 missed the measured gap, mostly an edge of absorption, by 0.65 eV on average, and was usually too narrow."}}, "run_times": {"this_property": ["HSE06 single point (12 atoms, 32 k-points): 5 s on 16 vCPUs (AMD EPYC).", "r²SCAN+SOC single point with band energies (12 atoms, 64 k-points, with a search for the band edges over many further k-points): 28 s on 16 vCPUs (Intel Xeon).", "Together these used 8.8 vCPU-minutes.", "Of these, the runs added for a study of the band edges with spin–orbit coupling (methods run: r²SCAN+SOC) used 7.5 vCPU-minutes.", "A calculation may also rest on runs that weren't added for it."]}}